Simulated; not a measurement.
{"subject": "MgZnO₂ with Mo on 3.12% of the Zn sites (6.6×10²⁰ cm⁻³)", "series": ["Dopants on 3.12% of the Zn sites of MgZnO₂ (6.6×10²⁰ cm⁻³)", "Mo on Zn in MgZnO₂"], "host": {"name": "MgZnO₂", "space_group": "Pmc2_1", "conventional_vectors_ang": {"a": [-3.265, 0.0, 0.0], "b": [0.0, 5.614, 0.0], "c": [0.0, 0.0, -5.153]}, "about": "Its lattice was relaxed beforehand in our DFT code, with r²SCAN. It's an ordered model of an alloy whose real crystals are usually disordered.", "conduction_edge_at": "Γ", "valence_edge_at": "Γ"}, "cell": {"about": "One neutral dopant in a periodic cell with the undoped lattice, so the dopants form an ordered array, all of them substitutional, with no pairs, clusters or compensating defects. It doesn't show whether so much can be dissolved, or how much of it would be active in a real sample. In particular, one neutral dopant can't form a negative DX centre by taking another's electron.", "formula": "Mg32Zn31O64Mo", "nearest_dopants_apart_ang": 12.2, "vectors_ang": [[6.529, 0.0, 10.305], [6.529, 0.0, -10.305], [6.529, 11.228, 0.0]]}, "structure": {"method": "r²SCAN in VASP 6.6.1 (our patched build), on a k-mesh of 3×3×3, through Γ, with our own optimiser. PBEsol first relaxed 7 starts with no symmetry in a cell of 64 atoms: the dopant on its site, with its neighbours moved out or in, with a bond broken in either of two ways, and shaken. r²SCAN then relaxed the lowest few there, each with the symmetry that it nearly had, and the best once more with no symmetry and a bond stretched. That search was repeated in a cell of 32 atoms, where free electrons cost more, and its best form, if new, was tried too. The lowest, and up to five others that might be lower at this concentration, were then relaxed in this cell. A form with less symmetry is taken only if it's lower by about 0.03 eV. In r²SCAN, a dopant whose valence differs from the replaced atom's began with a moment, and unless one is given lost it, or was lower without it. A hybrid's own relaxation, which wasn't run, might trap a carrier that this leaves free.", "known_error": "The search can miss a lower form for a dopant with two or more spare electrons. ", "site": "Zn site, beside 4 O", "point_group": "1", "keeps_the_site's_symmetry": false, "dopant's_move_ang": 0.41, "bonds_ang": ["O 1.998", "O 2.062", "O 2.066", "O 2.124"], "moment_bohr_magnetons": 2.99, "the_replaced_atom's_bonds_ang": ["O 1.972", "O 1.983", "O 1.983", "O 1.991"], "atoms_near_the_dopant_ang": ["Mo 0.000 0.000 0.000", "O -1.701 -1.011 0.277", "O 1.893 -0.782 0.236", "O 0.273 2.036 0.213", "O 0.099 0.058 -2.121", "O 0.093 0.041 2.394", "Mg -1.620 -0.923 2.296", "Mg 1.857 -0.839 2.238", "Zn 0.185 2.044 2.250", "Mg -1.441 2.904 -0.353", "Mg -1.524 -2.861 -0.384", "Zn -3.239 0.108 -0.408", "Mg 1.801 -2.721 -0.345", "Mg -1.494 -0.845 -2.900", "Mg 1.757 -0.805 -2.862", "Zn 0.166 1.948 -2.876", "Mg 1.888 2.920 -0.390", "Zn 3.523 0.151 -0.402", "O 0.162 -3.624 0.230", "O -3.066 1.960 0.221", "O -1.489 -2.721 -2.334", "O -3.138 0.072 -2.375", "O 1.782 -2.684 -2.306", "O -1.463 2.915 -2.315", "O 3.492 2.006 0.222", "O 1.811 2.914 -2.347", "O 3.429 0.093 -2.380"], "other_forms": [{"energy_over_it_eV": 0.18, "site": "Zn site, beside 4 O", "point_group": "1", "keeps_the_site's_symmetry": false, "dopant's_move_ang": 0.35, "bonds_ang": ["O 2.006", "O 2.061", "O 2.087", "O 2.292"], "moment_bohr_magnetons": 3.9}, {"energy_over_it_eV": 0.27, "site": "Zn site, beside 4 O", "point_group": "m", "keeps_the_site's_symmetry": true, "dopant's_move_ang": 0.29, "bonds_ang": ["O 2.009", "O 2.052", "O 2.208", "O 2.208"], "moment_bohr_magnetons": 3.87}], "notes": ["Another site or form lies close, and the other methods might prefer it."]}, "lattice_strain": {"method": "r²SCAN in VASP 6.6.1 (our patched build): the doped cell's stress, less the undoped cell's and corrected for the plane waves' cutoff and the forces left on its atoms, over the host's stiffness. This is the strain that would free the cell, to first order, averaged over the dopant's orientations. It includes the free carriers' own effect. The bands below are at the undoped lattice, and the gap's further change is the undoped host's under this strain, in r²SCAN.", "known_error": "Against measured lattices, for 17 dopants in Si, Ge, diamond, GaAs, GaSb and two oxides, the median error in the strain over the dopants' density was 0.25 Å³, or 9%, with every sign right, which passed our check. In those oxides, Nb's in SrTiO₃ was 1% too large, and Sn's in In₂O₃ 37% too small. It has no layered host.", "mean_linear_strain_percent": 0.176, "by_axis_percent": {"along a": 0.587, "along b": 0.353, "along c": -0.412}, "linear_strain_over_the_dopants'_density_ang3": 2.66, "gap's_further_change_eV": -0.002}, "bands": {"method": "Each method is a self-consistent run in VASP 6.6.1 (our patched build) on the structure above, with a Gaussian smearing of 0.08 eV and no spin–orbit coupling. Our own script unfolds its orbitals by projecting them on the host's Bloch states. A doped cell's band edge is where most of the weight of the host's edge state has gone, so the dopant's own states may lie in the gap beyond it. Where the dopant splits degenerate states, an edge or valley is the mean of those that fold onto one k-point of the cell. Changes are from the same cell with no dopant, and an edge's own shift is against the mean potential at the cores of the host's atoms beyond the dopant's neighbours. A share on an atom is that of the weight within all the atoms' spheres. Carriers count as free where over half of their orbital (or 35%, if that gives a whole number of them) lies on the host's few states nearest the edge, or nearly all on its nearest dozen, and the edge itself holds some. Two filled orbitals that share one such state evenly count as one. The plane waves reach 430 eV, with the PAW files Mg_GW, Mo_sv, O_GW and Zn_GW. The undoped host's Fermi surface for that many carriers comes from fine k-meshes of its primitive cell, in the same method, at 0 K, and gives the rigid bands' values. The unfolded band's shift and slope at one pair of k-points then give the values with the dopant, and those with the same carriers in a uniform background in its place. Those points lie away from the array's Bragg planes, on HSE06's surface for the nearest of 0.5, 1, 2 or 3 carriers in the cell. An ordered array also slows an orbital just by mixing in the host's states that it folds nearby, as a random alloy wouldn't. So the slope is divided by that which the same mixture of up to 14 of the nearest would have in the rigid bands. The Fermi level and the edges keep the array's repulsion between those states, except among nearly level ones, whose mean is taken. The optical mass is ne²/ε₀ωp², with ωp unscreened, so a measured plasma edge lies lower by about √ε∞. It has no enhancement by phonons. None of these functionals has the carriers' dynamical screening, which narrows a real doped crystal's gap, and only the hybrid has part of their exchange. The absorption edge is the lowest vertical transition that the carriers don't block, whether or not it's allowed, with no excitons or band tails. The band that holds no carriers is taken to shift as its edge does. The array folds host states near the conduction edge onto each other, and the dopant's self-consistent potential mixes them. The scattering potential is the root-mean-square matrix element between those that first become nearly level, about 0.78 eV from the edge and 0.56 Å⁻¹ apart, times the cell's volume. Where a second band is nearly level at the same wavevector, the mean includes the element with it too, which may be zero by symmetry. In the Born approximation the rate of scattering between them goes as its square. It isn't a mobility, and says nothing of scattering between other states. It's left out where the dopant mixes them strongly with further levels. Levels are from the doped cell's valence edge, and their ranges are over the k-points that were run. The dopant's own are the states with over a quarter of their weight on it, within the energies that were looked at. For these levels, an edge that isn't well defined is taken as the undoped cell's, aligned by the potential at the cores, or, in a cell with no free carriers or partly filled band, as its lowest empty level, if that is higher.", "known_error": "The masses missed our check against measured plasma energies: for 10 pairs of host and dopant, HSE06's median error was 32%, and the meta-GGAs' 19 to 34%. In HSE06, Mo in In₂O₃ got no mass, and counts as a miss. P in Ge was within 1%, Sn in In₂O₃ about 10% too light, C in GaAs 45% too heavy, and Nb in SrTiO₃ 65% too light. Two labs' masses for Al in ZnO themselves differ by a factor of 1.8. The rise of the absorption edge, or of the Fermi level over the valence edge, missed our check: for 10 donors in oxides and GaN, HSE06's was always above the measured one, by a median of 0.24 eV, or 82%, and the meta-GGAs' by 0.23 to 0.29 eV. It had the right order in 39 of the 41 pairs of one lab's samples that differ by over 0.05 eV. The gap's narrowing by carriers missed our check: for Si in β-Ga₂O₃ and Zn in GaAs, HSE06 gave only about 12% of that inferred from measurements, and the meta-GGAs about 5%. Which of a dopant's carriers are bound, and its own levels, weren't checked against measurements, and one dopant in a cell can't be a mixture of charge states. Mo on 6.25% of In₂O₃'s In sites has no free electrons here in HSE06, though measured Mo-doped films have 2 to 5×10²⁰ cm⁻³. In our tests on F in ZnO and Al in Si, a cutoff of 620 eV with finer grids moved the meta-GGAs' change of gap, Fermi level and mass by at most 1%. For Al in 54 atoms of Si, a finer k-mesh moved HSE06's by 3%, 1% and under 1%. The array's shape matters. For 147 dopants in two shapes of cell, scaled to one concentration, r²SCAN's change of gap differed by a median of 0.012 eV (28% of it), and for one in ten by over 0.04 eV, or more than its own size. Between two shapes of cell, for 120 donors and acceptors in r²SCAN, the dopant's effect on the Fermi level differed by a median of 0.006 eV (2% of its depth), and for one in ten by over 0.04 eV (9%). Its effect on the mass differed by under 4% of the mass for nine in ten. ", "r²SCAN, a meta-GGA": {"k_mesh": "3×3×3, through Γ", "spin": "It was started with a moment, and the array's moments are all parallel. An edge's level is the two spins' mean.", "outcome": "Each dopant gives 1 free electron to the host's conduction band, or 6.6×10²⁰ cm⁻³.", "moment_bohr_magnetons": {"cell": 2.99, "in_the_dopant's_sphere": 2.33, "in_its_neighbours'": 0.22}, "undoped_gap_eV": 2.659, "gap_change_eV": -0.074, "conduction_edge": {"shift_eV": -0.086, "weight_kept_percent": 58, "on_the_dopant_percent": 20.0, "split_in_the_majority_spin_between": [{"shift_eV": -0.16, "weight_percent": 58}, {"shift_eV": 0.152, "weight_percent": 39}], "minority_spin_over_majority_eV": 0.148}, "valence_edge": {"shift_eV": -0.012, "weight_kept_percent": 90, "on_the_dopant_percent": 0.0, "split_in_the_majority_spin_between": [{"shift_eV": -0.09, "weight_percent": 34}, {"shift_eV": 0.039, "weight_percent": 55}], "minority_spin_over_majority_eV": 0.003}, "free_electrons": {"with_the_dopant": {"fermi_level_above_the_conduction_edge_eV": 0.802, "fermi_level_above_the_valence_edge_eV": 3.386, "absorption_edge's_rise_eV": 0.731, "optical_mass_in_electron_masses": 0.466, "unscreened_plasma_energy_eV": 1.4}, "undoped_in_a_uniform_background": {"gap_change_eV": -0.014, "fermi_level_above_the_conduction_edge_eV": 0.754, "absorption_edge's_rise_eV": 0.745, "optical_mass_in_electron_masses": 0.438, "unscreened_plasma_energy_eV": 1.44}, "undoped_with_rigid_bands": {"fermi_level_above_the_conduction_edge_eV": 0.752, "absorption_edge's_rise_eV": 0.757, "optical_mass_in_electron_masses": 0.438, "optical_mass_by_axis": {"along a": 0.429, "along b": 0.448, "along c": 0.439}, "unscreened_plasma_energy_eV": 1.44, "states_at_the_fermi_level_per_eV_cm3": 1.6e+21}, "rigid_bands'_change_with_spin_orbit_coupling": {"fermi_level's_depth_eV": 0.0, "optical_mass_percent": 0}}, "band_at_the_fermi_surface": {"slope_over_the_undoped_band's": 0.94, "with_only_the_seven_nearest_put_down_to_the_array": 0.94, "with_the_array's_own_slowing": 0.93, "weight_kept_percent": 93, "on_the_dopant_percent": 4.7, "mostly_in_its_shell": "d", "on_the_replaced_atom_when_undoped_percent": 1.0}, "scattering_potential_for_electrons_eV_ang3": 66.0, "impurity_bands_in_the_gap": [{"spin": "majority", "mean_eV": 1.67, "range_eV": [1.56, 1.77], "filled_percent": 100, "on_the_dopant_percent": 77, "on_its_neighbours_percent": 16, "can_hold_electrons": 2}], "dopant's_own_levels": [{"shell": "d", "lies": "in the gap", "spin": "majority", "mean_eV": 1.67, "range_eV": [1.56, 1.77], "filled_percent": 100, "on_the_dopant_percent": 77}, {"shell": "d", "lies": "in the conduction band", "spin": "majority", "mean_eV": 2.65, "range_eV": [2.51, 2.82], "filled_percent": 100, "on_the_dopant_percent": 67}, {"shell": "d", "lies": "in the conduction band", "spin": "majority", "mean_eV": 3.81, "range_eV": [3.74, 3.89], "filled_percent": 0, "on_the_dopant_percent": 64}, {"shell": "d", "lies": "in the conduction band", "spin": "minority", "mean_eV": 4.71, "range_eV": [4.25, 6.17], "filled_percent": 0, "on_the_dopant_percent": 62}, {"shell": "d", "lies": "in the conduction band", "spin": "majority", "mean_eV": 4.8, "range_eV": [4.42, 5.05], "filled_percent": 0, "on_the_dopant_percent": 35}], "energies_looked_at_eV": [-1.1, 6.1]}, "TASK, a meta-GGA made for band gaps": {"k_mesh": "3×3×3, through Γ", "spin": "It was started with a moment, and the array's moments are all parallel. An edge's level is the two spins' mean.", "outcome": "The dopant mixes so strongly with the host's conduction band that its electrons are neither clearly free nor clearly bound, so they are given no number, Fermi level or mass.", "moment_bohr_magnetons": {"cell": 3.45, "in_the_dopant's_sphere": 2.71, "in_its_neighbours'": 0.11}, "undoped_gap_eV": 3.782, "conduction_edge": {"note": "It isn't well defined, since the dopant spreads its weight over levels that lie well apart.", "split_in_the_majority_spin_between": [{"shift_eV": -0.407, "weight_percent": 24}, {"shift_eV": 0.035, "weight_percent": 72}]}, "valence_edge": {"shift_eV": -0.022, "weight_kept_percent": 92, "on_the_dopant_percent": 0.1, "split_in_the_majority_spin_between": [{"shift_eV": -0.086, "weight_percent": 37}, {"shift_eV": 0.019, "weight_percent": 54}], "minority_spin_over_majority_eV": 0.004}, "impurity_bands_in_the_gap": [{"spin": "majority", "mean_eV": 2.32, "range_eV": [2.32, 2.32], "filled_percent": 100, "on_the_dopant_percent": 80, "on_its_neighbours_percent": 14, "can_hold_electrons": 1}, {"spin": "majority", "mean_eV": 2.63, "range_eV": [2.62, 2.63], "filled_percent": 100, "on_the_dopant_percent": 79, "on_its_neighbours_percent": 17, "can_hold_electrons": 1}, {"spin": "majority", "mean_eV": 3.45, "range_eV": [3.4, 3.46], "filled_percent": 100, "on_the_dopant_percent": 69, "on_its_neighbours_percent": 22, "can_hold_electrons": 1}], "dopant's_own_levels": [{"shell": "d", "lies": "in the gap", "spin": "majority", "mean_eV": 2.32, "range_eV": [2.32, 2.32], "filled_percent": 100, "on_the_dopant_percent": 80}, {"shell": "d", "lies": "in the gap", "spin": "majority", "mean_eV": 2.63, "range_eV": [2.62, 2.63], "filled_percent": 100, "on_the_dopant_percent": 79}, {"shell": "d", "lies": "in the gap", "spin": "majority", "mean_eV": 3.45, "range_eV": [3.4, 3.46], "filled_percent": 100, "on_the_dopant_percent": 69}, {"shell": "d", "lies": "in the conduction band", "spin": "majority", "mean_eV": 4.23, "range_eV": [4.18, 4.27], "filled_percent": 42, "on_the_dopant_percent": 63}, {"shell": "d", "lies": "in the conduction band", "spin": "majority", "mean_eV": 5.51, "range_eV": [5.26, 5.89], "filled_percent": 0, "on_the_dopant_percent": 40}, {"shell": "d", "lies": "in the conduction band", "spin": "minority", "mean_eV": 6.52, "range_eV": [6.06, 7.53], "filled_percent": 0, "on_the_dopant_percent": 58}], "energies_looked_at_eV": [-1.1, 7.3]}, "LAK, a meta-GGA made for gaps and bonding": {"k_mesh": "3×3×3, through Γ", "spin": "It was started with a moment, and the array's moments are all parallel. An edge's level is the two spins' mean.", "outcome": "Each dopant gives 1 free electron to the host's conduction band, or 6.6×10²⁰ cm⁻³.", "moment_bohr_magnetons": {"cell": 3.0, "in_the_dopant's_sphere": 2.37, "in_its_neighbours'": 0.25}, "undoped_gap_eV": 2.854, "gap_change_eV": 0.036, "conduction_edge": {"shift_eV": 0.024, "weight_kept_percent": 78, "on_the_dopant_percent": 12.0, "split_in_the_majority_spin_between": [{"shift_eV": -0.338, "weight_percent": 20}, {"shift_eV": 0.051, "weight_percent": 78}], "minority_spin_over_majority_eV": -0.054}, "valence_edge": {"shift_eV": -0.011, "weight_kept_percent": 90, "on_the_dopant_percent": 0.0, "split_in_the_majority_spin_between": [{"shift_eV": -0.088, "weight_percent": 35}, {"shift_eV": 0.041, "weight_percent": 54}], "minority_spin_over_majority_eV": 0.002}, "free_electrons": {"with_the_dopant": {"fermi_level_above_the_conduction_edge_eV": 0.685, "fermi_level_above_the_valence_edge_eV": 3.574, "absorption_edge's_rise_eV": 0.722, "optical_mass_in_electron_masses": 0.465, "unscreened_plasma_energy_eV": 1.4}, "undoped_in_a_uniform_background": {"gap_change_eV": -0.004, "fermi_level_above_the_conduction_edge_eV": 0.741, "absorption_edge's_rise_eV": 0.74, "optical_mass_in_electron_masses": 0.44, "unscreened_plasma_energy_eV": 1.44}, "undoped_with_rigid_bands": {"fermi_level_above_the_conduction_edge_eV": 0.74, "absorption_edge's_rise_eV": 0.744, "optical_mass_in_electron_masses": 0.44, "optical_mass_by_axis": {"along a": 0.431, "along b": 0.449, "along c": 0.441}, "unscreened_plasma_energy_eV": 1.44, "states_at_the_fermi_level_per_eV_cm3": 1.6e+21}}, "band_at_the_fermi_surface": {"slope_over_the_undoped_band's": 0.95, "with_only_the_seven_nearest_put_down_to_the_array": 0.95, "with_the_array's_own_slowing": 0.94, "weight_kept_percent": 93, "on_the_dopant_percent": 4.0, "mostly_in_its_shell": "d", "on_the_replaced_atom_when_undoped_percent": 1.0}, "scattering_potential_for_electrons_eV_ang3": 72.0, "impurity_bands_in_the_gap": [{"spin": "majority", "mean_eV": 1.53, "range_eV": [1.43, 1.63], "filled_percent": 100, "on_the_dopant_percent": 77, "on_its_neighbours_percent": 16, "can_hold_electrons": 2}, {"spin": "majority", "mean_eV": 2.56, "range_eV": [2.53, 2.57], "filled_percent": 100, "on_the_dopant_percent": 69, "on_its_neighbours_percent": 22, "can_hold_electrons": 1}], "dopant's_own_levels": [{"shell": "d", "lies": "in the gap", "spin": "majority", "mean_eV": 1.53, "range_eV": [1.43, 1.63], "filled_percent": 100, "on_the_dopant_percent": 77}, {"shell": "d", "lies": "in the gap", "spin": "majority", "mean_eV": 2.56, "range_eV": [2.53, 2.57], "filled_percent": 100, "on_the_dopant_percent": 69}, {"shell": "d", "lies": "in the conduction band", "spin": "majority", "mean_eV": 3.95, "range_eV": [3.9, 4.0], "filled_percent": 0, "on_the_dopant_percent": 65}, {"shell": "d", "lies": "in the conduction band", "spin": "minority", "mean_eV": 4.86, "range_eV": [4.44, 5.79], "filled_percent": 0, "on_the_dopant_percent": 62}, {"shell": "d", "lies": "in the conduction band", "spin": "majority", "mean_eV": 4.91, "range_eV": [4.59, 5.23], "filled_percent": 0, "on_the_dopant_percent": 36}], "energies_looked_at_eV": [-1.1, 6.4]}, "no_result": {"HSE06": "It wasn't run in this cell."}, "agreement": "The methods that give one agree on the number of free carriers. At the undoped lattice the gap narrows in r²SCAN, and widens in LAK. Against the rigid bands', the optical mass changes by no more than 8% in r²SCAN and LAK."}, "run_times": ["PBEsol relaxation of a doped cell in VASP, 14 runs (32 to 64 atoms): 81 to 1,485 s each on 8 vCPUs (AMD EPYC, Intel Xeon).", "r²SCAN relaxation of a doped cell in VASP, 15 runs (32 to 128 atoms): 1,320 to 19,735 s each on 32 vCPUs (AMD EPYC, Intel Xeon).", "r²SCAN bands of the doped cell in VASP (128 atoms): 4,082 s on 32 vCPUs (Intel Xeon).", "r²SCAN bands of the undoped cell in VASP (128 atoms): 1,549 s on 32 vCPUs (Intel Xeon).", "r²SCAN bands of the undoped cell with carriers in a uniform background in VASP (128 atoms): 1,183 s on 32 vCPUs (AMD EPYC).", "TASK bands of the doped cell in VASP (128 atoms): 7,621 s on 32 vCPUs (AMD EPYC).", "TASK bands of the undoped cell in VASP (128 atoms): 1,846 s on 32 vCPUs (Intel Xeon).", "LAK bands of the doped cell in VASP (128 atoms): 4,820 s on 32 vCPUs (Intel Xeon).", "LAK bands of the undoped cell in VASP (128 atoms): 1,264 s on 32 vCPUs (AMD EPYC).", "LAK bands of the undoped cell with carriers in a uniform background in VASP (128 atoms): 1,695 s on 32 vCPUs (Intel Xeon).", "r²SCAN stress of the doped cell in VASP (128 atoms): 7,545 s on 32 vCPUs (AMD EPYC).", "r²SCAN stress of the undoped cell in VASP (128 atoms): 3,729 s on 32 vCPUs (AMD EPYC)."]}